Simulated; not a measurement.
{"formula": "HfSnTe4", "space_group": "Cmc2_1", "property": "dielectric response", "method": {"name": "r²SCAN perturbation theory for the field, and r²SCAN+rVV10 finite displacements for the vibrations, at 0 K", "program": "dft", "known_error": "In our tests against measurements, in r²SCAN, electronic permittivities over 5, in transition metals' compounds, were typically 16% too high (12 crystals), and static ones under 20 in those compounds were 13% off (10, mostly measured at room temperature)."}, "notes": ["In our tests on crystals that have gaps under 1.5 eV and no Pb or Bi, the electronic permittivity was up to 40% off.", "The indices and the reflectance, at normal incidence, hold well below the gap and above the vibrations, and the polarisability is by Clausius and Mossotti's relation. A single permittivity is a mean over directions, and the single index and the reflectance follow from the mean electronic permittivity. The principal indices are listed lowest first, and the birefringence is their spread.", "Tensors have x along a and y in the plane of a and b, and a Born tensor is that of the atom at its site's listed position, with a row for each direction of the field. An element's sites are numbered in the structure's order.", "The listed frequencies are harmonic, at Γ and transverse, with each degenerate set given once. Stability away from Γ wasn't calculated.", "The static permittivity is for a cell that keeps its shape, so it leaves out any part from a piezoelectric strain.", "The remaining notes are on the crystal's structure and ground state.", "The ground state's two gaps alone don't show whether spin–orbit coupling has inverted the bands."], "caution": "Some of these results are doubtful; see the notes after them.", "structure": {"cell": {"a": 4.059, "b": 16.396, "c": 11.436}, "sites": [["Hf", "4a", 0, 0.1497, 0], ["Sn", "4a", 0, 0.2758, 0.1882], ["Te", "4a", 0, 0.1096, 0.7384], ["Te", "4a", 0, 0.2274, 0.4307], ["Te", "4a", 0, 0.3991, 0.6821], ["Te", "4a", 0, 0.4816, 0.4741]], "relaxed_in": "r²SCAN+rVV10", "starting_structure": "a calculated one from the Alexandria database"}, "values": {"static_permittivity": 16.4, "electronic_permittivity": 12.7, "ionic_permittivity": 3.72, "refractive_index": 3.56, "principal_refractive_indices": [3.034, 3.698, 3.883], "birefringence": 0.849, "reflectance_below_the_gap": 0.315, "electronic_polarisability_Å3_per_formula_unit": 36.1, "static_permittivity_tensor": [[19.7, 0, 0], [0, 10.1, 0], [0, 0, 19.3]], "electronic_permittivity_tensor": [[13.7, 0, 0], [0, 9.2, 0], [0, 0, 15.1]], "born_charges_e": [{"site": "Hf", "mean": 2.53, "tensor": [[4.26, 0, 0], [0, 0.91, -0.11], [0, -0.23, 2.41]]}, {"site": "Sn", "mean": 2.76, "tensor": [[3.34, 0, 0], [0, 1.65, 0.54], [0, 0.33, 3.28]]}, {"site": "Te1", "mean": -1.5, "tensor": [[-2.22, 0, 0], [0, -0.97, 0.3], [0, 0.61, -1.32]]}, {"site": "Te2", "mean": -2.41, "tensor": [[-2.69, 0, 0], [0, -1.1, -0.43], [0, -0.64, -3.43]]}, {"site": "Te3", "mean": -1.08, "tensor": [[-1.1, 0, 0], [0, -0.36, -0.73], [0, -0.16, -1.79]]}, {"site": "Te4", "mean": -0.29, "tensor": [[-1.6, 0, 0], [0, -0.13, -0.19], [0, -0.44, 0.85]]}], "infrared_active_frequencies_cm-1": [30, 51, 52, 54, 69, 71, 75, 82, 85, 87, 92, 93, 100, 113, 115, 121, 136, 142, 145, 147, 148, 155, 165, 194, 195, 205, 207], "permittivity_that_each_adds": [0.15, 0.2, 0.09, 0.38, 0.1, 0.02, 0.0, 0.01, 0.0, 0.19, 0.04, 0.05, 0.0, 0.0, 0.03, 0.8, 0.48, 0.0, 0.03, 0.3, 0.13, 0.54, 0.04, 0.05, 0.01, 0.07, 0.01], "other_optical_frequencies_cm-1": [38, 44, 65, 86, 121, 155], "highest_polar_longitudinal_frequency_cm-1": 207}, "ground_state": {"method": "r²SCAN+rVV10", "program": "dft", "energy_above_hull_meV_per_atom": 22, "magnetic_order": "none"}, "notes_on_the_results": {"notes": ["Light that passes straight through the layers has indices of 3.698 and 3.883, which differ by 0.185. The least direct gap is only 0.39 eV in r²SCAN+rVV10, whose gaps are usually too narrow, so the electronic permittivity and the figures that grow with it may be too large. In our tests r²SCAN's ε∞ was 7% above measurement in GaAs, but 29% in Cu₂O, whose band edge has d states.", "For a field straight across the layers the static permittivity is 10.1. Of the 3.72 that the ions add to the mean permittivity, 0.80 comes from the vibration at 121 cm⁻¹ (kinetic energy 68% Hf and 32% Te), 0.54 from that at 155 cm⁻¹ (54% Te and 45% Sn) and 0.48 from that at 136 cm⁻¹ (54% Hf and 45% Te). The lowest vibration that adds 0.1 or more is at 30 cm⁻¹ (68% Te and 23% Sn), and adds 0.15. The polar vibrations' mean frequency, weighted by what each adds and taken over inverse squares, is 79 cm⁻¹.", "The lowest optical vibration's kinetic energy is 68% Te and 23% Sn, and the highest one's 94% Te.", "Spin–orbit coupling may invert the bands, and these values, which leave it out, could then be far off.", "The remaining notes are on the crystal's structure and ground state.", "In r²SCAN+rVV10, a gap as narrow as this crystal's is often half the real one, or less."]}, "run_times": {"this_property": ["r²SCAN+rVV10 finite-difference Γ-point phonons with their ground state (12 atoms, 120 k-points): 5.6 min on 16 vCPUs (Intel Xeon).", "r²SCAN DFPT permittivity and Born charges with their ground state (12 atoms, 120 k-points, further k-points of its own for the field's response): 2.6 min on 16 vCPUs (Intel Xeon).", "Together these used 2.2 vCPU-hours."]}}